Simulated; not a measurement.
{"material": "amorphous Zr₉₅La₅ oxide", "family": "amorphous high-κ oxides", "design": {"base": "Zr", "second": "La", "second_percent": 5, "third": null, "third_percent": 0, "fourth": null, "fourth_percent": 0, "nitrogen": 0}, "nominal_atomic_percent": {"La": 1.68, "O": 66.39, "Zr": 31.93}, "method": "The learned potential PET-MAD-S 1.6 cooled 6 melts of about 101 atoms (starting temperature 3600 to 4200 K) at 80 to 280 K/ps, with its pressure corrected to DFT's, to 45% of their starting temperature, and then to 300 K in a few ps. r²SCAN+rVV10 then relaxed each glass's atoms and volume at 0 K. Springs kept the hot anions from pairing. So fast a quench leaves more disorder than a real glass has, and the composition may really crystallise or unmix. VASP then calculated the cells in r²SCAN+rVV10 at one k-point, without spin. A cell counts as relaxed if no force is over 0.15 eV/Å. A learned potential proposes how the ions follow a strain or a field, and directions in which it slides are pinned. That can leave one cell's modulus a fifth too high. The moduli are Voigt's averages, an upper bound. Neighbours are counted within 1.32 times the cation's usual distance to its three nearest anions, and their means are over the cations. The mean bond length averages each kind of bond's median. The formation energy is from the elements' crystals and molecules, whose runs had their own cutoff and k-meshes, with no correction. The electrons' responses are plain r²SCAN's. The spectrum is of independent electrons on a finer mesh, with the empty bands raised by HSE06's shift. Tauc's line is fitted where α is 30,000 to 200,000 per cm, and no gap is given where it ends well below the cells' lowest transitions. The index is at 633 nm, from ε∞ in a finite field, with that spectrum's dispersion.", "check_against_measurements": {"summary": "Against measurements on dense films and bulk glasses of oxides and oxynitrides, this method's mean error, and its root-mean-square error in a change, were: density 1% low and 5% (45 cases); Young's modulus 18% low and 21% (29 cases); index 1% high and 3% (34 cases); dielectric constant κ 3% low and 37% (76 cases); Tauc gap 13% low and 23% (31 cases, and 1 with no value). Over amorphous materials of all sorts, they were 1% high and 2% for 50 bond lengths, and 1% high and 13% for 53 coordination numbers. No formation energy or thermal conductivity was compared.", "properties": {"density": {"bar": "met", "least_change_taken_as_resolved": "12%"}, "Young's modulus": {"bar": "missed, with an error in a change of 21% (23% among films), against a bar of 11% and 64% for predicting no change", "least_change_taken_as_resolved": "26%"}, "refractive index": {"bar": "missed, with an error in a change of 4.1% among films, against a bar of 3.5% and 19% for predicting no change", "least_change_taken_as_resolved": "7%"}, "dielectric constant κ": {"bar": "missed, with an error in a change of 37% (45% among films), against a bar of 15% and 90% for predicting no change", "least_change_taken_as_resolved": "57%"}, "Tauc gap": {"bar": "missed, with an error in a change of 23%, against a bar of 9% and 39% for predicting no change", "least_change_taken_as_resolved": "26%"}, "mean bond length": {"bar": "missed, with an error in a change of 2.7% among films, against a bar of 2% and 22% for predicting no change", "least_change_taken_as_resolved": "4%"}, "mean coordination number": {"bar": "missed, with an error in a change of 13% (15% among films), against a bar of 10% and 69% for predicting no change", "least_change_taken_as_resolved": "17%"}}}, "known_limit": "In the comparison with measurements, five of nine films with much La or Zr had a calculated κ of 1.6 to 1.8 times the measured one, though two of LaLuO₃ had a third too little. So a rise in κ that comes from adding either may not be real.", "density_g_per_cm3": {"mean": 5.569, "standard_error": 0.062, "cells": 6}, "youngs_modulus_gpa": {"mean": 135.945, "standard_error": 5.191, "cells": 6}, "refractive_index": {"mean": 2.202, "standard_error": 0.012, "cells": 4}, "static_dielectric_constant": {"mean": 24.826, "standard_error": 1.31, "cells": 4}, "tauc_gap_ev": {"mean": 5.016, "standard_error": 0.038, "cells": 4}, "mean_coordination": {"mean": 6.64, "standard_error": 0.08, "cells": 6}, "mean_bond_length_angstrom": {"mean": 2.158, "standard_error": 0.006, "cells": 6}, "formation_energy_ev_per_atom": {"mean": -3.671, "standard_error": 0.007, "cells": 6}, "reuss_lower_bound_on_youngs_modulus_gpa": 115.29, "neighbours": {"La": {"O": {"number": 8.2, "median_distance_angstrom": 2.539}}, "O": {"La": {"number": 0.204, "median_distance_angstrom": 2.539}, "Zr": {"number": 3.157, "median_distance_angstrom": 2.133}}, "Zr": {"O": {"number": 6.56, "median_distance_angstrom": 2.133}}}, "spectrum": {"note": "Near and below the gap it includes the defect states that so fast a quench leaves.", "photon_energy_ev": [4.0, 4.5, 5.0, 5.5, 6.0, 6.5, 7.0, 7.5, 8.0], "epsilon_2": [0.0, 0.0, 0.016, 0.431, 1.646, 3.347, 4.913, 5.827, 6.102]}, "notes_on_the_results": {"remarks": ["2 of the 6 melts showed Bragg peaks at first, and ended amorphous only when cooled again, faster.", "HSE06's highest filled and lowest empty levels at Γ, which may be a defect's, lie 5.21, 5.04, 5.03, 4.67 eV apart in the cells. It puts the six levels on each side of the gap 1.13 eV further apart, on average, than r²SCAN does.", "Tauc's line is fitted to the cells' mean r²SCAN spectrum of independent electrons, raised by that much, where α is 30,000 to 200,000 cm⁻¹. α first reaches 10,000 cm⁻¹ at 5.20 eV and 100,000 cm⁻¹ at 5.80 eV.", "The cells' own indices are 2.180, 2.234, 2.196, 2.197, and those cells' mean density is 5.627 g/cm³."]}, "run_times": ["melt and quench on the learned potential PET-MAD-S 1.6 (with VASP's single points, to correct its pressure), 6 runs (99 to 101 atoms): 3,101 to 14,893 s each on 4 vCPUs (AMD EPYC, Intel Xeon).", "r²SCAN+rVV10 relaxation in VASP, 6 runs (99 to 101 atoms): 346 to 1,426 s each on 16 vCPUs (AMD EPYC).", "r²SCAN response to a field in VASP, 4 runs (101 atoms): 1,678 to 3,259 s each on 16 vCPUs (AMD EPYC, Intel Xeon).", "r²SCAN+rVV10 force constants in VASP, 4 runs (101 atoms): 315 to 711 s each on 16 vCPUs (AMD EPYC, Intel Xeon).", "r²SCAN+rVV10 elastic constants in VASP, 6 runs (99 to 101 atoms): 519 to 1,514 s each on 16 vCPUs (AMD EPYC).", "HSE06 levels in VASP, 4 runs (101 atoms): 254 to 460 s each on 16 vCPUs (AMD EPYC, Intel Xeon).", "r²SCAN optical spectrum in VASP, 4 runs (101 atoms): 938 to 1,289 s each on 16 vCPUs (AMD EPYC, Intel Xeon)."]}